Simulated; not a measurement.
{"formula": "CaPb5Br12", "space_group": "C2/m", "property": "relaxed structure and formation energy", "method": {"name": "r²SCAN+rVV10", "program": "dft", "known_error": "On layered crystals in our tests, it missed measured formation enthalpies by 0.08 eV per atom and volumes by 1.9% on average. Its competing phases and elements may have used any of our builds. Put on one zero, their energies agreed within 0.13 meV per atom in nine of ten, but about one magnetic run in fifty ended in another state."}, "notes": ["The values with spin–orbit coupling rest on a further run, with no atom moved. All the others leave it out. In our tests on four compounds of Pb, formation energies lay 0.12 eV per atom below measured enthalpies on average without the coupling, and 0.03 below with it.", "The hull is built from a list of measured and predicted phases of these elements, in the same method. Most of those were relaxed by a learned potential and then loosely by DFT, which in a few left the potential's cell as it was.", "Without spin–orbit coupling, which lowers free atoms of Tl, Pb, Bi and Po, the cohesive energy is too high.", "A label such as Pb1 counts that element's sites, in the structure's order.", "The formation energy is relative to fcc Ca, fcc Pb and solid Br₂.", "Our list of phases has no other structure of this formula, so none was compared.", "Without spin–orbit coupling, the gap in r²SCAN+rVV10 of a halide of Tl or Pb is typically about 10% too narrow.", "With spin–orbit coupling a gap in r²SCAN+rVV10 is usually too narrow, so it needn't be nearer the real one than the gap without."], "caution": "Some of these results are doubtful; see the notes after them.", "values": {"formation_energy_eV_per_atom": -1.23, "energy_above_hull_meV_per_atom": 33, "cohesive_energy_eV_per_atom": 3.2, "band_gap_eV": 3.01, "density_g_per_cm3": 5.42, "volume_Å3_per_atom": 34.63, "magnetic_order": "none", "formation_energy_with_spin_orbit_eV_per_atom": -1.15, "band_gap_with_spin_orbit_eV": 2.46, "dimensions_of_bonding": 2, "is_polar": false, "nearest_neighbours_Å": {"Ca–Br": 2.9, "Pb–Br": 3.03}, "neighbours": {"Ca": "6 Br (2 at 2.90 and 4 at 2.91 Å) [CaBr₆ octahedron]", "Pb1, Pb2 and Pb3": "6 Br at 3.03 to 3.04 Å [PbBr₆ octahedron, angles 83 to 95°]", "Br1 and Br4": "3 Pb at 3.03 to 3.04 Å", "Br2 and Br3": "1 Ca at 2.90 to 2.91 Å and 2 Pb at 3.04 Å"}, "lowest_mixture_of_other_formulas": [{"formula": "PbBr2", "space_group": "Pnma", "share_of_atoms": 0.833, "formation_energy_eV_per_atom": -1.055, "structure_is_from": "the Materials Project"}, {"formula": "CaBr2", "space_group": "R-3m", "share_of_atoms": 0.167, "formation_energy_eV_per_atom": -2.298, "structure_is_from": "Alexandria"}], "energy_above_that_mixture_meV_per_atom": 33}, "structure": {"cell": {"a": 7.597, "b": 13.159, "c": 12.726, "beta": 101.48}, "sites": [["Ca", "2a", 0, 0, 0], ["Pb", "2d", 0, 0.5, 0.5], ["Pb", "4g", 0, 0.3333, 0], ["Pb", "4h", 0, 0.1672, 0.5], ["Br", "4i", 0.1217, 0, 0.3668], ["Br", "4i", 0.2767, 0, 0.872], ["Br", "8j", 0.2024, 0.1597, 0.1281], ["Br", "8j", 0.1218, 0.3336, 0.3646]], "relaxed_in": "r²SCAN+rVV10", "before_relaxation": {"source": "a calculated one from the Alexandria database", "space_group": "C2/m", "cell": {"a": 7.69, "b": 13.395, "c": 13.858, "beta": 90.04}, "sites": [["Ca", "2a", 0, 0, 0], ["Pb", "2d", 0, 0.5, 0.5], ["Pb", "4g", 0, 0.3333, 0], ["Pb", "4h", 0, 0.1666, 0.5], ["Br", "4i", 0.1657, 0, 0.3786], ["Br", "4i", 0.32, 0, 0.8844], ["Br", "8j", 0.1591, 0.1597, 0.1157], ["Br", "8j", 0.1657, 0.3332, 0.3785]]}}, "notes_on_the_results": {"notes": ["DFT reaches this structure both by itself and after a learned potential has taken the relaxation's first steps. Its relaxation looked for no distortion of lower symmetry, except any that an order of spins or orbitals brings. A separate calculation of its harmonic phonons, in the same method, gave an imaginary mode. That may mean that the crystal would distort at 0 K. These values are for the structure as given.", "Through its 6 Br, Ca shares edges with 6 Pb. Through their 6 Br, Pb1 and Pb3 each share edges with 6 Pb. Through its 6 Br, Pb2 shares edges with 3 Ca and 3 Pb.", "The strongest bonds, judged by their lengths, form layers, and the shortest contact between those is Br–Br at 3.84 Å.", "The CaBr₂ in the mixture lies 7 meV per atom below a measured form, which is in space group Pnnm (COD 4031227).", "No moments survive from a start with parallel spins.", "Whether the band gap is direct is left open, since the calculated cell is nearly 3 copies of a smaller one, whose bands it folds together."]}, "run_times": {"relaxation_and_ground_state": ["The learned potential PET-MAD, first guess at the structure, which DFT may not use (18 atoms): 13 s on 4 vCPUs (AMD EPYC).", "r²SCAN+rVV10 single point, 2 runs (18 atoms, 18 k-points, spin-polarised): 11 to 13 s each on 16 vCPUs (Intel Xeon).", "r²SCAN+rVV10 single point (18 atoms, 12 k-points): 13 s on 4 vCPUs (Intel Xeon).", "r²SCAN+rVV10 relaxation, 4 runs (18 atoms): from 10 s (12 k-points, 6 steps) to 15 s (75 k-points, 2 steps) on 16 vCPUs (Intel Xeon), summing to 51 s.", "r²SCAN+rVV10 single point with band energies, 2 runs (18 atoms, 18 k-points): 13 s (bands at 10 k-points) and 21 s (bands at 46 k-points) on 16 vCPUs (Intel Xeon).", "r²SCAN+rVV10+SOC single point with band energies, 2 runs (18 atoms, 12 k-points): 17 s (bands at 8 k-points) and 51 s (with a search for the band edges over many further k-points) on 16 vCPUs (Intel Xeon).", "Together these used 49 vCPU-minutes."]}}